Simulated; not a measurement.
{"series": "Permittivity and gap: anatase TiO₂ with 1 Dy for Ti in 16 formula units, made neutral, in the lowest arrangement found, stress-free", "what_changes": "what makes it neutral", "about": "These values are gathered from the members' own records, and the series may have further members that aren't given here. A pair of members is compared in the methods that have both. The methods disagree on it if two put it in opposite orders, each by more than any stated margin, and it's otherwise too close to tell if one is within that margin. Signs are counted likewise. A percentage is null where the mean size is within the margin. Agreement between methods doesn't show that they're right.", "quantities": [{"quantity": "1000 over the mean static permittivity", "methods_and_checks": ["DFT in VASP at 0 K, in small ordered cells, from structures that the learned potential PET-MAD proposed. Each functional has its own relaxations. A ferroelectric cell's permittivity is that of one frozen domain. So a dopant or strain that makes it more polar can lower it here, and yet raise it at room temperature, by bringing the Curie point nearer. No such permittivity has a check against measurements. Of the checks against measurements that bear on such cells, r²SCAN+rVV10 passed 1 and missed 3, as the members' records say. It missed the check of changes with doping and alloying. A doped cell is one arrangement in one shape of cell, either of which can decide the sign of a change."], "agreement": {"margin": 0.4, "all methods": {"on_each_pair's_order": {"agree": 2, "disagree": 0, "too_close_to_tell": 1}}, "PBEsol against r²SCAN+rVV10": {"on_each_pair's_order": {"agree": 2, "disagree": 0, "too_close_to_tell": 1}, "mean_difference": -1.5, "mean_absolute_difference_as_percent_of_the_mean_size": 7.0}}}, {"quantity": "the permittivity between fields of ±1 MV/cm along the most polarisable axis", "methods_and_checks": ["DFT in VASP at 0 K, in small ordered cells, from structures that the learned potential PET-MAD proposed. Each functional has its own relaxations. Of the checks against measurements that bear on such cells, r²SCAN+rVV10 passed none and missed 1, as the members' records say. A doped cell is one arrangement in one shape of cell, either of which can decide the sign of a change."], "agreement": {"margin": 2.3, "all methods": {"on_each_pair's_order": {"agree": 3, "disagree": 0}}, "PBEsol against r²SCAN+rVV10": {"on_each_pair's_order": {"agree": 3, "disagree": 0}, "mean_difference": 6.47, "mean_absolute_difference_as_percent_of_the_mean_size": 8.7}}}, {"quantity": "the gap, in eV", "methods_and_checks": ["DFT in VASP at 0 K, in small ordered cells, from structures that the learned potential PET-MAD proposed. Each functional has its own relaxations, but for the hybrids and any G₀W₀, which are on the r²SCAN+rVV10 structures. Of the checks against measurements that bear on such cells, HSE06 passed 1 and missed none, as the members' records say. A doped cell is one arrangement in one shape of cell, either of which can decide the sign of a change."], "agreement": {"margin": 0.02, "all methods": {"on_each_pair's_order": {"agree": 0, "disagree": 0, "too_close_to_tell": 3}}, "PBEsol against r²SCAN+rVV10": {"on_each_pair's_order": {"agree": 0, "disagree": 0, "too_close_to_tell": 3}, "mean_difference": -0.39, "mean_absolute_difference_as_percent_of_the_mean_size": 15.3}, "HSE06 against r²SCAN+rVV10": {"on_each_pair's_order": {"agree": 0, "disagree": 0, "too_close_to_tell": 3}, "mean_difference": 1.15, "mean_absolute_difference_as_percent_of_the_mean_size": 45.0}, "dielectric-dependent hybrid against r²SCAN+rVV10": {"on_each_pair's_order": {"agree": 0, "disagree": 0, "too_close_to_tell": 3}, "mean_difference": 1.05, "mean_absolute_difference_as_percent_of_the_mean_size": 40.9}}}]}